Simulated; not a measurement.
{"formula": "SrAg3F12", "space_group": "R-3c", "property": "electric field gradients and quadrupole couplings", "method": {"name": "r²SCAN", "program": "dft", "known_error": "In our tests on 74 crystals, none a known magnet or with a U, 83 quadrupole couplings lay typically 10% from the measured ones, but small ones can be far off, and in four salts with nearly degenerate d orbitals Fe's Mössbauer splittings were mostly 1.6 to 3 times too large."}, "notes": ["The gradients are for atoms at rest. Vzz is the tensor's principal value of largest size. A coupling is the size of eQVzz/h, for the isotope's tabulated quadrupole moment Q (Stone, IAEA, INDC(NDS)-0833, 2021). A site's number counts its element's sites in the structure's order.", "The gradients are those of the magnetic state, whose order, uneven filling of the orbitals or slight distortion can give a site a gradient or an asymmetry that the structure's symmetry forbids. Where it makes a site's atoms differ, the largest is given. An NQR line leaves out the hyperfine field of that order, which would split it.", "The remaining notes are on the crystal's structure and ground state.", "Without a U, r²SCAN can turn an insulating oxide or halide with moments into a metal.", "r²SCAN can give a metal moments that are too large, or that the real one lacks, and can choose the wrong order."], "caution": "Some of these results are doubtful; see the notes after them.", "structure": {"cell": {"a": 10.175, "c": 14.577}, "sites": [["Ag", "18e", 0.3598, 0, 0.25], ["Sr", "6a", 0, 0, 0.25], ["F", "36f", 0.0379, 0.5179, 0.4181], ["F", "36f", 0.0807, 0.1794, 0.5906]], "relaxed_in": "r²SCAN", "starting_structure": "a calculated one from the Alexandria database"}, "values": {"sites": {"Ag": {"Vzz_1e21_V_per_m2": -15.3, "asymmetry": 0.17}, "Sr": {"Vzz_1e21_V_per_m2": 4.47, "asymmetry": 0.0, "Vzz_axis": "along c", "isotope": "87Sr", "quadrupole_coupling_size_MHz": 32.9, "highest_NQR_line_MHz": 5.49}, "F1": {"Vzz_1e21_V_per_m2": 18.3, "asymmetry": 0.18}, "F2": {"Vzz_1e21_V_per_m2": 22.2, "asymmetry": 0.24}}}, "ground_state": {"method": "r²SCAN", "program": "dft", "energy_above_hull_meV_per_atom": 58, "magnetic_order": "ferromagnetic", "kind_of_order_is_decided_in_this_method": false}, "notes_on_the_results": {"notes": ["At Ag, F1 and F2, a coarser mesh of k-points may change the gradient by up to a quarter, or by 0.04 × 10²¹ V/m² where it is small.", "The remaining notes are on the crystal's structure and ground state.", "The crystal's relaxation began in space group R3c with 32 atoms in the primitive cell, and ended within 0.03 Å of the higher symmetry of space group R-3c.", "The magnetic order is undecided, since a rougher run with opposed spins, which are slight within the atomic spheres, ended near or below parallel spins and wasn't followed up.", "The ground state's Fermi level lies less than 0.1 eV below a gap of about 2.0 eV, with 2 holes between them for every 32 atoms."]}, "run_times": {"this_property": ["r²SCAN single point with electric field gradients, 2 runs (32 atoms, spin-polarised): 72 s (112 k-points) and 2.6 min (256 k-points) on 16 vCPUs (AMD EPYC)."]}}